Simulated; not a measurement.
{"formula": "YCu3S3", "space_group": "P-31m", "property": "lattice thermal conductivity", "of": {"temperature_K": 600}, "method": {"name": "the phonons' Boltzmann equation with three-phonon, four-phonon and isotope scattering, and wave-like tunnelling between branches, on forces from r²SCAN", "program": "The DFT code, phono3py 4.13 and FourPhonon 1.3, with our own scripts for the force constants", "known_error": "In our tests near 300 K, some in PBEsol, crystals that were too anharmonic for this method or had imaginary modes came out at 0.3 to 4 times the measured value."}, "notes": ["The crystal is taken as perfectly ordered, and any mixing of its elements on one kind of site, as in a solid solution, would usually lower the conductivity, and greatly if their masses differ widely.", "Wavevectors q are in the reciprocal axes of the conventional cell.", "The remaining notes are on the crystal's structure and ground state.", "r²SCAN puts Cu's and Ag's filled d levels too high, so such a compound's gap is typically 0.6 to 1.1 eV too narrow, and can close."], "caution": "Some of these results are doubtful; see the notes after them.", "values": {"conductivity_W_per_m_K": null}, "structure": {"cell": {"a": 6.649, "c": 6.37}, "sites": [["Y", "2c", "1/3", "2/3", 0], ["Cu", "6k", 0.3399, 0, 0.3704], ["S", "6k", 0.3308, 0, 0.7475]], "relaxed_in": "r²SCAN", "starting_structure": "a guess, made by putting other elements into another crystal's structure, and relaxing or resizing it with learned potentials"}, "ground_state": {"method": "r²SCAN", "program": "dft", "energy_above_hull_meV_per_atom": 0, "magnetic_order": "none"}, "notes_on_the_results": {"notes": ["The conductivity isn't settled, since in displacements as large as thermal motion's at 600 K the cubic forces are 32.6% of the harmonic ones, and we trust force constants of the lattice at rest only up to 30%. The fitted force constants give no imaginary phonon.", "Its phonons' widths are on average 14.4% of their frequencies, where we trust this perturbation theory only up to 8%. Without four-phonon scattering, whose calculated rates are unsure once they are so high, the mean width would be 6.3%. The solution itself came to 0.74 W/(m K), as a mean over directions. That and the figures below may be far off, and count as no values. In our tests, crystals that were too anharmonic mostly came out at 0.4 to 0.9 times their measured conductivities, but CuI at 4 times. The force constants were fitted to the forces in 86 randomly displaced supercells, with Born charges found by perturbation theory with r²SCAN.", "By direction, the solution came to 0.77 W/(m K) in the plane of a and b, and 0.67 along c.", "The heat capacity is 2.33 MJ/(m³ K). In displacements as large as classical thermal motion's, the cubic forces are 33% of the harmonic ones. The strongest bonds set that figure, which says little of a loosely held atom. Over all the modes, most of which carry little heat, the phonons' widths are on average 14.4% of their frequencies, and would be 6.3% without four-phonon scattering. Four-phonon collisions make 37% of the scattering of those that carry the heat.", "Half of the heat is carried by phonons below 41 cm⁻¹, and nine tenths below 81, in a spectrum that reaches 338 and whose widest gap runs from 166 to 210. Half is carried by free paths of over 8.4 nm, in modes that hold 0.41% of the heat capacity. Half is carried by phonons that are faster than 2.5 km/s, and half by those that live longer than 3.2 ps. These medians follow whichever modes still carry the heat, so more scattering can raise them.", "By frequency, in steps of 20 cm⁻¹ from zero, the shares of the heat are 8, 40, 30, 12, 3, 1, 2 and 0%, with 5% above 160. By branch, counted from the lowest at each wavevector, the first 6 carry 28, 32, 28, 1, 0 and 0%, and the other 36 together 10%.", "These are the 8 modes with the largest shares of the heat on this mesh of 729 wavevectors, each with its number of equivalent wavevectors, its frequency, speed and lifetime, and their joint share: branch 3 at q = (1/9, 0, 0), ×6, 34 cm⁻¹, 5.0 km/s, 6.1 ps, 8.5%; branch 2 at q = (1/9, 0, 1/9), ×12, 26 cm⁻¹, 2.9 km/s, 8.2 ps, 6.5%; branch 3 at q = (1/9, 0, 1/9), ×12, 42 cm⁻¹, 4.5 km/s, 3.2 ps, 5.9%; branch 1 at q = (1/9, 0, 1/9), ×12, 23 cm⁻¹, 2.9 km/s, 6.4 ps, 4.8%; branch 2 at q = (1/9, 0, 0), ×6, 20 cm⁻¹, 3.0 km/s, 9.3 ps, 4.6%; branch 3 at q = (0, 0, 1/9), ×2, 31 cm⁻¹, 5.2 km/s, 8.2 ps, 3.9%; branch 1 at q = (1/9, 0, 0), ×6, 14 cm⁻¹, 2.2 km/s, 8.2 ps, 2.2%; branch 3 at q = (1/9, 1/9, 0), ×6, 56 cm⁻¹, 4.3 km/s, 2.7 ps, 2.0%. The modes nearest Γ also stand for the longer waves that the mesh misses, so their shares, and those of the lowest frequencies, depend on the mesh. The four-phonon rates are sampled at random, so the lifetime and share of a mode that is scattered mostly that way can be far off.", "It would be 57% higher without four-phonon scattering, the same with one isotope of each element, and the same by relaxation times, which treat every collision as resisting the flow. Tunnelling between modes gives 36% of it, or 0.27 W/(m K), which is left out of the shares of the heat above. Our own correction for the longest sound waves, which phono3py's mesh samples poorly, gives 10% of the conductivity. In grains of 100 nm, whose walls scatter every phonon, it is 0.68 W/(m K), or 92% as much. That includes 0.27 W/(m K) of tunnelling, which was calculated again with the walls' scattering added to the modes' widths. Of the heat in those grains, tunnelling aside, half is carried below 42 cm⁻¹ and nine tenths below 85, and the lowest three branches carry 86%. With tunnelling, the conductivity within such a grain is 0.71 W/(m K) along a, 0.71 along b and 0.61 along c. Tunnelling isn't calculated again for the mean values without four-phonon scattering and with one isotope of each element, but is held at 0.27 W/(m K).", "By the fitted force constants, the lowest optical mode at Γ is 78 cm⁻¹, moving the atoms mostly perpendicular to c, with 85% of its kinetic energy on Cu and 15% on S; and the lowest mode of the waves that double the cell, at A, is 45 cm⁻¹, moving the atoms mostly perpendicular to c, with 52% of its kinetic energy on Cu, 27% on Y and 21% on S. A mode can be low because its atoms are heavy, so these shares needn't show which atom is held most loosely.", "At 600 K its phonons are strongly damped. Heat then also shifts their frequencies, which is left out, and can change the value by a third or more.", "A separate calculation of its harmonic spectrum, by frozen waves, found no imaginary mode at its own wavevectors."]}, "run_times": {"this_property": ["Drawing of randomly displaced supercells: 1 s on 4 vCPUs (Intel Xeon).", "r²SCAN single point, 88 runs: from 7 s (42 atoms, 12 k-points) to 28 s (70 atoms, 12 k-points) on 16 vCPUs, summing to 23 min.", "r²SCAN single point, 2 runs (42 atoms, 2×2×2 k-mesh): 21 to 23 s each on 4 vCPUs (AMD EPYC).", "r²SCAN DFPT permittivity and Born charges with their ground state (14 atoms, 80 k-points, further k-points of its own for the field's response): 28 s on 16 vCPUs (AMD EPYC).", "phono3py and FourPhonon, phonon Boltzmann transport with three-phonon scattering and randomly sampled four-phonon processes, after a fit of force constants to given forces (14 atoms, 729 three-phonon q-points): 2.5 min on 16 vCPUs (Intel Xeon).", "Together these used 7.0 vCPU-hours."]}}